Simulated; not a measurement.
{"formula": "Hf7Co2Sn2", "space_group": "Imm2", "property": "optical response and colour of a metal", "method": {"name": "r²SCAN", "program": "dft", "known_error": "In our tests on 21 metals, its reflectance near 633 nm missed the measured one by 4 percentage points in the median, but by 19 to 28 in copper, TiN and AuAl₂, and in an earlier test by 38 in VN."}, "notes": ["The spectrum is that of independent particles, without local fields or spin–orbit coupling. The free electrons' damping isn't calculated, but taken as 0.1 eV. The transitions between bands are smeared by 0.1 eV, and their lifetimes, which would smooth peaks and dips, are left out.", "A reflectance is a flat surface's at normal incidence, and the colour is that of its mirror reflection in daylight. They and ε are means over polarisations. The film is free-standing and has that mean ε, and the sunlight is AM1.5G. The sphere is far smaller than the wavelength, and a value for a range is a mean over photon energy.", "The lowest plasmon is taken as the first energy at which ε₁ rises through zero with an ε₂ under 2, or under 5 if that zero is sharp. The strongest peak of energy loss can lie far higher. Over 8 eV ε₁ often grazes zero, so the plasmon can be many eV wide, and another zero could have counted. Its energy hasn't been tested against measurement.", "The remaining notes are on the crystal's structure and ground state.", "r²SCAN puts the magnetic metals Cr, Fe and Co too low in energy beside many of their compounds, so one that has been made can seem unstable, most of all where that element is among its competing phases."], "values": {"unscreened_plasma_energy_of_free_electrons_eV": 3.49, "least_unscreened_plasma_energy_over_polarisations_eV": 1.38, "polarisation_of_plasmon_and_onset": "along a", "lowest_plasmon_eV": 17.0, "interband_onset_eV": null, "reflectance_percent": {"450 nm": 48, "550 nm": 51, "633 nm": 53, "650 nm": 54}, "permittivity_at_633_nm": {"ε1": 2.0, "ε2": 19}, "interband_ε2": {"0.5 eV": 49, "0.75 eV": 35, "1 eV": 28, "1.25 eV": 24, "1.5 eV": 24, "2 eV": 19, "3 eV": 15, "5 eV": 10}, "colour_CIELAB": {"L*": 76, "a*": 1, "b*": 3, "C*": 3}, "sunlight_absorbed_by_an_opaque_piece_percent": 45, "daylight_through_a_10_nm_film_percent": 25, "width_of_hyperbolic_range_eV": 0.0, "absorption_of_a_small_sphere_in_water_um2_per_um3": {"400 to 700 nm": 14, "700 to 1350 nm": 4.9}, "mean_interband_ε2_from_800_to_2500_nm": 30}, "structure": {"cell": {"a": 3.336, "b": 14.833, "c": 9.05}, "sites": [["Hf", "2a", 0, 0, 0], ["Hf", "4d", 0, 0.1428, 0.4399], ["Hf", "4d", 0, 0.3218, 0.6438], ["Hf", "4d", 0, 0.343, 0.2783], ["Co", "4d", 0, 0.2312, 0.9541], ["Sn", "2a", 0, 0, 0.6705], ["Sn", "2b", 0, 0.5, 0.7857]], "relaxed_in": "r²SCAN", "starting_structure": "a calculated one from the Alexandria database"}, "ground_state": {"method": "r²SCAN", "program": "dft", "energy_above_hull_meV_per_atom": 111, "magnetic_order": "none"}, "notes_on_the_results": {"notes": ["The free electrons' plasma energy is 3.49 eV (5.6 along a, 1.9 along b and 1.4 along c). The plasmon is given for light polarised along a, where the crystal conducts best. That polarisation's ε₁ first rises through zero at 2.44 eV, but with an ε₂ of 16 that is too damped to count as a plasmon. The lowest zero that is sharp, or has little loss, is the plasmon at 17.00 eV.", "For light polarised along a, the ε₂ of the transitions between bands is already over 1 at 0.3 eV, the lowest energy that is looked at, so no onset is given. A clear window, in which it stays under 1 just above the plasmon, is looked for only where the plasmon lies under 5 eV.", "At 633 nm, by axis, ε is −3.6 + 15i along a, 6.0 + 21i along b and 3.5 + 21i along c. Depending on the polarisation, it reflects 54% along a, 51% along b and 52% along c, a contrast of 3 points.", "The absorption of a small sphere of it in water has no strong, clear peak between 0.5 and 5 eV, but rises to 49 μm² per μm³ by 5 eV. The sphere's plasmon needs ε₁ near −3.5 and a small ε₂.", "From 2.70 eV to 5.06 eV, ε₁ is negative for one polarisation and positive for another, and that is the widest of several such stretches. But to count as hyperbolic it has to be larger in size than ε₂ in both, and no such range is 0.05 eV wide. Within that stretch it comes nearest at 3.52 eV, where ε is −2.3 + 11i along a, 2.4 + 12i along b and 0.35 + 13i along c."]}, "run_times": {"this_property": ["r²SCAN single point with independent-particle optics (11 atoms, 320 k-points, 160-point k-mesh for the optics, 236 bands, k·p interpolation between the k-points): 6.3 min on 4 vCPUs (Intel Xeon)."]}}